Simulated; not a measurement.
{"series": "Br on S in wurtzite CdS", "what_changes": "the dopant's concentration, and with it the shape of its ordered array", "about": "These values are gathered from the members' own records, and the series may have further members that aren't given here. A pair of members is compared in the methods that have both. The methods disagree on it if two put it in opposite orders, each by more than any stated margin, and it's otherwise too close to tell if one is within that margin. Signs are counted likewise. A percentage is null where the mean size is within the margin. Agreement between methods doesn't show that they're right.", "quantities": [{"quantity": "free electrons for each dopant, with holes negative", "methods_and_checks": ["Plane-wave PAW calculations in VASP 6.6.1 (our patched build) of ordered supercells with the undoped lattice, on r²SCAN's structures (with rVV10 in a layered host), with no spin–orbit coupling. Our own script unfolds their bands onto the host's."], "members": [{"member": "1.39% of the S sites (2.8×10²⁰ cm⁻³)", "r²SCAN": 1.0, "TASK": 1.0, "LAK": 1.0}, {"member": "2.78% of the S sites (5.5×10²⁰ cm⁻³)", "HSE06": 1.0, "r²SCAN": 1.0, "TASK": 1.0, "LAK": 1.0}, {"member": "6.25% of the S sites (1.2×10²¹ cm⁻³)", "HSE06": 1.0, "r²SCAN": 1.0, "TASK": 1.0, "LAK": 1.0}], "agreement": {"margin": 0.15, "all methods": {"on_each_member's_sign": {"agree": 3, "disagree": 0}, "on_each_pair's_order": {"agree": 0, "disagree": 0, "too_close_to_tell": 3}}, "TASK against r²SCAN": {"on_each_member's_sign": {"agree": 3, "disagree": 0}, "on_each_pair's_order": {"agree": 0, "disagree": 0, "too_close_to_tell": 3}, "mean_difference": 0.0, "mean_absolute_difference_as_percent_of_the_mean_size": 0.0, "mean_absolute_difference_in_changes_between_members_as_percent_of_their_mean_size": null}, "LAK against r²SCAN": {"on_each_member's_sign": {"agree": 3, "disagree": 0}, "on_each_pair's_order": {"agree": 0, "disagree": 0, "too_close_to_tell": 3}, "mean_difference": 0.0, "mean_absolute_difference_as_percent_of_the_mean_size": 0.0, "mean_absolute_difference_in_changes_between_members_as_percent_of_their_mean_size": null}, "HSE06 against r²SCAN": {"on_each_member's_sign": {"agree": 2, "disagree": 0}, "on_each_pair's_order": {"agree": 0, "disagree": 0, "too_close_to_tell": 1}, "mean_difference": 0.0, "mean_absolute_difference_as_percent_of_the_mean_size": 0.0, "mean_absolute_difference_in_changes_between_members_as_percent_of_their_mean_size": null}}}, {"quantity": "the change in the gap between the host's band edges, at the undoped lattice, in eV", "methods_and_checks": ["Plane-wave PAW calculations in VASP 6.6.1 (our patched build) of ordered supercells with the undoped lattice, on r²SCAN's structures (with rVV10 in a layered host), with no spin–orbit coupling. Our own script unfolds their bands onto the host's. None of these functionals has the carriers' dynamical screening, which narrows a real doped crystal's gap, and only the hybrid has part of their exchange. The gap's narrowing by carriers missed our check: for Si in β-Ga₂O₃ and Zn in GaAs, HSE06 gave only about 12% of that inferred from measurements, and the meta-GGAs about 5%. For 11 isovalent dopants in tetrahedral hosts and In₂O₃, HSE06's change of gap, with the lattice free, always had the measured sign, and a median error of 0.02 eV, or 18% (15 to 34% in the meta-GGAs). It missed our check on the differences between one host's dopants. The array's shape matters. For 147 dopants in two shapes of cell, scaled to one concentration, r²SCAN's change of gap differed by a median of 0.012 eV (28% of it), and for one in ten by over 0.04 eV, or more than its own size. The edges are the host's own, at Γ and at Γ, and each is the mean of any states that the dopant splits, at one k-point of the cell. Its own states, a split-off one or another valley may lie further into the gap."], "members": [{"member": "1.39% of the S sites (2.8×10²⁰ cm⁻³)", "r²SCAN": -0.01, "TASK": -0.029, "LAK": -0.007}, {"member": "2.78% of the S sites (5.5×10²⁰ cm⁻³)", "HSE06": -0.071, "r²SCAN": -0.021, "TASK": -0.054, "LAK": -0.014}, {"member": "6.25% of the S sites (1.2×10²¹ cm⁻³)", "HSE06": -0.176, "r²SCAN": -0.073, "TASK": -0.14, "LAK": -0.059}], "agreement": {"margin": 0.01, "all methods": {"on_each_member's_sign": {"agree": 2, "disagree": 0, "too_close_to_tell": 1}, "on_each_pair's_order": {"agree": 2, "disagree": 0, "too_close_to_tell": 1}}, "TASK against r²SCAN": {"on_each_member's_sign": {"agree": 2, "disagree": 0, "too_close_to_tell": 1}, "on_each_pair's_order": {"agree": 3, "disagree": 0}, "mean_difference": -0.0397, "mean_absolute_difference_as_percent_of_the_mean_size": 114.4, "mean_absolute_difference_in_changes_between_members_as_percent_of_their_mean_size": 76.2}, "LAK against r²SCAN": {"on_each_member's_sign": {"agree": 2, "disagree": 0, "too_close_to_tell": 1}, "on_each_pair's_order": {"agree": 2, "disagree": 0, "too_close_to_tell": 1}, "mean_difference": 0.008, "mean_absolute_difference_as_percent_of_the_mean_size": 23.1, "mean_absolute_difference_in_changes_between_members_as_percent_of_their_mean_size": 17.5}, "HSE06 against r²SCAN": {"on_each_member's_sign": {"agree": 2, "disagree": 0}, "on_each_pair's_order": {"agree": 1, "disagree": 0}, "mean_difference": -0.0765, "mean_absolute_difference_as_percent_of_the_mean_size": 162.8, "mean_absolute_difference_in_changes_between_members_as_percent_of_their_mean_size": 101.9}}}, {"quantity": "the change in the gap once the lattice is free, in eV", "methods_and_checks": ["Plane-wave PAW calculations in VASP 6.6.1 (our patched build) of ordered supercells with the undoped lattice, on r²SCAN's structures (with rVV10 in a layered host), with no spin–orbit coupling. Our own script unfolds their bands onto the host's. None of these functionals has the carriers' dynamical screening, which narrows a real doped crystal's gap, and only the hybrid has part of their exchange. The gap's narrowing by carriers missed our check: for Si in β-Ga₂O₃ and Zn in GaAs, HSE06 gave only about 12% of that inferred from measurements, and the meta-GGAs about 5%. For 11 isovalent dopants in tetrahedral hosts and In₂O₃, HSE06's change of gap, with the lattice free, always had the measured sign, and a median error of 0.02 eV, or 18% (15 to 34% in the meta-GGAs). It missed our check on the differences between one host's dopants. The array's shape matters. For 147 dopants in two shapes of cell, scaled to one concentration, r²SCAN's change of gap differed by a median of 0.012 eV (28% of it), and for one in ten by over 0.04 eV, or more than its own size. The edges are the host's own, at Γ and at Γ, and each is the mean of any states that the dopant splits, at one k-point of the cell. Its own states, a split-off one or another valley may lie further into the gap. To that is added the undoped host's change of gap, in r²SCAN, under the strain that would free the doped cell."], "members": [{"member": "1.39% of the S sites (2.8×10²⁰ cm⁻³)", "r²SCAN": -0.025, "TASK": -0.044, "LAK": -0.022}, {"member": "2.78% of the S sites (5.5×10²⁰ cm⁻³)", "HSE06": -0.102, "r²SCAN": -0.052, "TASK": -0.084, "LAK": -0.045}, {"member": "6.25% of the S sites (1.2×10²¹ cm⁻³)", "HSE06": -0.244, "r²SCAN": -0.141, "TASK": -0.208, "LAK": -0.127}], "agreement": {"margin": 0.01, "all methods": {"on_each_member's_sign": {"agree": 3, "disagree": 0}, "on_each_pair's_order": {"agree": 3, "disagree": 0}}, "TASK against r²SCAN": {"on_each_member's_sign": {"agree": 3, "disagree": 0}, "on_each_pair's_order": {"agree": 3, "disagree": 0}, "mean_difference": -0.0393, "mean_absolute_difference_as_percent_of_the_mean_size": 54.1, "mean_absolute_difference_in_changes_between_members_as_percent_of_their_mean_size": 41.4}, "LAK against r²SCAN": {"on_each_member's_sign": {"agree": 3, "disagree": 0}, "on_each_pair's_order": {"agree": 3, "disagree": 0}, "mean_difference": 0.008, "mean_absolute_difference_as_percent_of_the_mean_size": 11.0, "mean_absolute_difference_in_changes_between_members_as_percent_of_their_mean_size": 9.5}, "HSE06 against r²SCAN": {"on_each_member's_sign": {"agree": 2, "disagree": 0}, "on_each_pair's_order": {"agree": 1, "disagree": 0}, "mean_difference": -0.0765, "mean_absolute_difference_as_percent_of_the_mean_size": 79.3, "mean_absolute_difference_in_changes_between_members_as_percent_of_their_mean_size": 59.6}}}, {"quantity": "the Fermi level's depth into the conduction band, in eV", "methods_and_checks": ["Plane-wave PAW calculations in VASP 6.6.1 (our patched build) of ordered supercells with the undoped lattice, on r²SCAN's structures (with rVV10 in a layered host), with no spin–orbit coupling. Our own script unfolds their bands onto the host's. The rise of the absorption edge, or of the Fermi level over the valence edge, missed our check: for 10 donors in oxides and GaN, HSE06's was always above the measured one, by a median of 0.24 eV, or 82%, and the meta-GGAs' by 0.23 to 0.29 eV. It had the right order in 39 of the 41 pairs of one lab's samples that differ by over 0.05 eV. Between two shapes of cell, for 120 donors and acceptors in r²SCAN, the dopant's effect on the Fermi level differed by a median of 0.006 eV (2% of its depth), and for one in ten by over 0.04 eV (9%). Its effect on the mass differed by under 4% of the mass for nine in ten."], "members": [{"member": "1.39% of the S sites (2.8×10²⁰ cm⁻³)", "r²SCAN": 0.675, "TASK": 0.568, "LAK": 0.62}, {"member": "2.78% of the S sites (5.5×10²⁰ cm⁻³)", "HSE06": 0.962, "r²SCAN": 0.94, "TASK": 0.818, "LAK": 0.878}, {"member": "6.25% of the S sites (1.2×10²¹ cm⁻³)", "HSE06": 1.393, "r²SCAN": 1.327, "TASK": 1.191, "LAK": 1.259}], "agreement": {"margin": 0.03, "all methods": {"on_each_member's_sign": {"agree": 3, "disagree": 0}, "on_each_pair's_order": {"agree": 3, "disagree": 0}}, "TASK against r²SCAN": {"on_each_member's_sign": {"agree": 3, "disagree": 0}, "on_each_pair's_order": {"agree": 3, "disagree": 0}, "mean_difference": -0.122, "mean_absolute_difference_as_percent_of_the_mean_size": 12.4, "mean_absolute_difference_in_changes_between_members_as_percent_of_their_mean_size": 4.4}, "LAK against r²SCAN": {"on_each_member's_sign": {"agree": 3, "disagree": 0}, "on_each_pair's_order": {"agree": 3, "disagree": 0}, "mean_difference": -0.0617, "mean_absolute_difference_as_percent_of_the_mean_size": 6.3, "mean_absolute_difference_in_changes_between_members_as_percent_of_their_mean_size": 2.0}, "HSE06 against r²SCAN": {"on_each_member's_sign": {"agree": 2, "disagree": 0}, "on_each_pair's_order": {"agree": 1, "disagree": 0}, "mean_difference": 0.044, "mean_absolute_difference_as_percent_of_the_mean_size": 3.9, "mean_absolute_difference_in_changes_between_members_as_percent_of_their_mean_size": 11.4}}}, {"quantity": "the electrons' optical mass, in free electron masses", "methods_and_checks": ["Plane-wave PAW calculations in VASP 6.6.1 (our patched build) of ordered supercells with the undoped lattice, on r²SCAN's structures (with rVV10 in a layered host), with no spin–orbit coupling. Our own script unfolds their bands onto the host's. The masses missed our check against measured plasma energies: for 10 pairs of host and dopant, HSE06's median error was 32%, and the meta-GGAs' 19 to 34%. In HSE06, Mo in In₂O₃ got no mass, and counts as a miss. P in Ge was within 1%, Sn in In₂O₃ about 10% too light, C in GaAs 45% too heavy, and Nb in SrTiO₃ 65% too light. Two labs' masses for Al in ZnO themselves differ by a factor of 1.8. Between two shapes of cell, for 120 donors and acceptors in r²SCAN, the dopant's effect on the Fermi level differed by a median of 0.006 eV (2% of its depth), and for one in ten by over 0.04 eV (9%). Its effect on the mass differed by under 4% of the mass for nine in ten."], "members": [{"member": "1.39% of the S sites (2.8×10²⁰ cm⁻³)", "r²SCAN": 0.305, "TASK": 0.332, "LAK": 0.318}, {"member": "2.78% of the S sites (5.5×10²⁰ cm⁻³)", "HSE06": 0.355, "r²SCAN": 0.377, "TASK": 0.397, "LAK": 0.384}, {"member": "6.25% of the S sites (1.2×10²¹ cm⁻³)", "HSE06": 0.475, "r²SCAN": 0.514, "TASK": 0.532, "LAK": 0.516}], "agreement": {"margin": 0.04, "all methods": {"on_each_member's_sign": {"agree": 3, "disagree": 0}, "on_each_pair's_order": {"agree": 3, "disagree": 0}}, "TASK against r²SCAN": {"on_each_member's_sign": {"agree": 3, "disagree": 0}, "on_each_pair's_order": {"agree": 3, "disagree": 0}, "mean_difference": 0.0217, "mean_absolute_difference_as_percent_of_the_mean_size": 5.4, "mean_absolute_difference_in_changes_between_members_as_percent_of_their_mean_size": 4.3}, "LAK against r²SCAN": {"on_each_member's_sign": {"agree": 3, "disagree": 0}, "on_each_pair's_order": {"agree": 3, "disagree": 0}, "mean_difference": 0.00733, "mean_absolute_difference_as_percent_of_the_mean_size": 1.8, "mean_absolute_difference_in_changes_between_members_as_percent_of_their_mean_size": 5.3}, "HSE06 against r²SCAN": {"on_each_member's_sign": {"agree": 2, "disagree": 0}, "on_each_pair's_order": {"agree": 1, "disagree": 0}, "mean_difference": -0.0305, "mean_absolute_difference_as_percent_of_the_mean_size": 6.8, "mean_absolute_difference_in_changes_between_members_as_percent_of_their_mean_size": 12.4}}}, {"quantity": "the electrons' optical mass over that of the undoped host's rigid bands with as many, less one, in %", "methods_and_checks": ["Plane-wave PAW calculations in VASP 6.6.1 (our patched build) of ordered supercells with the undoped lattice, on r²SCAN's structures (with rVV10 in a layered host), with no spin–orbit coupling. Our own script unfolds their bands onto the host's. Between two shapes of cell, for 120 donors and acceptors in r²SCAN, the dopant's effect on the Fermi level differed by a median of 0.006 eV (2% of its depth), and for one in ten by over 0.04 eV (9%). Its effect on the mass differed by under 4% of the mass for nine in ten."], "members": [{"member": "1.39% of the S sites (2.8×10²⁰ cm⁻³)", "r²SCAN": 0.0, "TASK": 0.0, "LAK": 1.0}, {"member": "2.78% of the S sites (5.5×10²⁰ cm⁻³)", "HSE06": -1.0, "r²SCAN": 1.0, "TASK": 0.0, "LAK": 1.0}, {"member": "6.25% of the S sites (1.2×10²¹ cm⁻³)", "HSE06": -1.0, "r²SCAN": 1.0, "TASK": 1.0, "LAK": 2.0}], "agreement": {"margin": 8.0, "all methods": {"on_each_member's_sign": {"agree": 0, "disagree": 0, "too_close_to_tell": 3}, "on_each_pair's_order": {"agree": 0, "disagree": 0, "too_close_to_tell": 3}}, "TASK against r²SCAN": {"on_each_member's_sign": {"agree": 0, "disagree": 0, "too_close_to_tell": 3}, "on_each_pair's_order": {"agree": 0, "disagree": 0, "too_close_to_tell": 3}, "mean_difference": -0.333, "mean_absolute_difference_as_percent_of_the_mean_size": null, "mean_absolute_difference_in_changes_between_members_as_percent_of_their_mean_size": null}, "LAK against r²SCAN": {"on_each_member's_sign": {"agree": 0, "disagree": 0, "too_close_to_tell": 3}, "on_each_pair's_order": {"agree": 0, "disagree": 0, "too_close_to_tell": 3}, "mean_difference": 0.667, "mean_absolute_difference_as_percent_of_the_mean_size": null, "mean_absolute_difference_in_changes_between_members_as_percent_of_their_mean_size": null}, "HSE06 against r²SCAN": {"on_each_member's_sign": {"agree": 0, "disagree": 0, "too_close_to_tell": 2}, "on_each_pair's_order": {"agree": 0, "disagree": 0, "too_close_to_tell": 1}, "mean_difference": -2.0, "mean_absolute_difference_as_percent_of_the_mean_size": null, "mean_absolute_difference_in_changes_between_members_as_percent_of_their_mean_size": null}}}, {"quantity": "the rise of the vertical absorption edge with electrons, at the undoped lattice, in eV", "methods_and_checks": ["Plane-wave PAW calculations in VASP 6.6.1 (our patched build) of ordered supercells with the undoped lattice, on r²SCAN's structures (with rVV10 in a layered host), with no spin–orbit coupling. Our own script unfolds their bands onto the host's. None of these functionals has the carriers' dynamical screening, which narrows a real doped crystal's gap, and only the hybrid has part of their exchange. The rise of the absorption edge, or of the Fermi level over the valence edge, missed our check: for 10 donors in oxides and GaN, HSE06's was always above the measured one, by a median of 0.24 eV, or 82%, and the meta-GGAs' by 0.23 to 0.29 eV. It had the right order in 39 of the 41 pairs of one lab's samples that differ by over 0.05 eV."], "members": [{"member": "1.39% of the S sites (2.8×10²⁰ cm⁻³)", "r²SCAN": 0.753, "TASK": 0.628, "LAK": 0.699}, {"member": "2.78% of the S sites (5.5×10²⁰ cm⁻³)", "HSE06": 1.039, "r²SCAN": 1.059, "TASK": 0.905, "LAK": 0.999}, {"member": "6.25% of the S sites (1.2×10²¹ cm⁻³)", "HSE06": 1.471, "r²SCAN": 1.482, "TASK": 1.159, "LAK": 1.433}], "agreement": {"margin": 0.03, "all methods": {"on_each_member's_sign": {"agree": 3, "disagree": 0}, "on_each_pair's_order": {"agree": 3, "disagree": 0}}, "TASK against r²SCAN": {"on_each_member's_sign": {"agree": 3, "disagree": 0}, "on_each_pair's_order": {"agree": 3, "disagree": 0}, "mean_difference": -0.201, "mean_absolute_difference_as_percent_of_the_mean_size": 18.3, "mean_absolute_difference_in_changes_between_members_as_percent_of_their_mean_size": 27.2}, "LAK against r²SCAN": {"on_each_member's_sign": {"agree": 3, "disagree": 0}, "on_each_pair's_order": {"agree": 3, "disagree": 0}, "mean_difference": -0.0543, "mean_absolute_difference_as_percent_of_the_mean_size": 4.9, "mean_absolute_difference_in_changes_between_members_as_percent_of_their_mean_size": 1.5}, "HSE06 against r²SCAN": {"on_each_member's_sign": {"agree": 2, "disagree": 0}, "on_each_pair's_order": {"agree": 1, "disagree": 0}, "mean_difference": -0.0155, "mean_absolute_difference_as_percent_of_the_mean_size": 1.2, "mean_absolute_difference_in_changes_between_members_as_percent_of_their_mean_size": 2.1}}}, {"quantity": "the lattice's mean linear strain over the dopants' density, in Å³", "methods_and_checks": ["r²SCAN in VASP 6.6.1 (our patched build): the stress of an ordered supercell, relaxed at the undoped lattice, over the host's stiffness. Against measured lattices, for 17 dopants in Si, Ge, diamond, GaAs, GaSb and two oxides, the median error in the strain over the dopants' density was 0.25 Å³, or 9%, with every sign right, which passed our check. In those oxides, Nb's in SrTiO₃ was 1% too large, and Sn's in In₂O₃ 37% too small. It has no layered host."], "members": [{"member": "1.39% of the S sites (2.8×10²⁰ cm⁻³)", "r²SCAN": 6.73}, {"member": "2.78% of the S sites (5.5×10²⁰ cm⁻³)", "r²SCAN": 6.68}, {"member": "6.25% of the S sites (1.2×10²¹ cm⁻³)", "r²SCAN": 6.58}]}]}